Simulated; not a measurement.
{"subject": "A step of wet etching: the Si–Si bond of SiH₃–SiH₃, attacked in water by HF₂⁻, with 6 further water molecules", "context": "The cluster is a free molecule that stands for one site of silicon, with no lattice to hold it. The etchant is met in buffered and dilute HF. Clusters and etchants are crossed systematically, so this needn't be a workable etch, and one step's rate isn't a film's etch rate.", "cluster_smiles": "[SiH3:1][SiH3:2]", "etchant_smiles": "[F-:3].F", "numbered_atoms": "1 is the centre, 2 leaves it, and 3 or an atom like it attacks. Protons on N, O, S and halogens are free to move, so the names are of the starting forms.", "total_charge": -1, "method": {"search": "A learned potential (OrbMol-v2), with a correction for the solvent that we fitted to DFT, searched at random for the complexes, intermediates and saddles, with protons passing directly or by way of the other molecules. It kept only paths on which the named etchant breaks the named bond, though a water may bind the centre too, and which leave the cluster's other bonds whole. So an attack by another of the molecules, on another bond or on a capping group may be faster. Most of that search ran on a quicker network that we taught to copy the potential, which then refined the lowest. All structures are closed shells, so no path by way of radicals, or of the solid's own electrons and holes, was searched.", "structures_and_vibrations": "B3LYP-D4 in PySCF, in a C-PCM continuum of water with SMD's radii (but at least 2 Å for metals), then converged the lowest candidates, followed each saddle downhill to both its ends by relaxations in short steps, and gave the vibrations, by differences of its forces. Its basis is def2-SVP on H to F, and def2-TZVP on heavier atoms without the main groups' f functions, with diffuse functions on N, chalcogens and halogens. Every structure, vibration and energy here is from DFT or beyond. ", "energies": "Final energies are single points by PySCF, in the def2-TZVPD basis with density fitting, in SMD's continuum of water at 25 °C, with SMD18's radii for Br and I and at least 2 Å for each metal. Elements past Kr have def2's scalar-relativistic core potentials, and there is no other relativity, no spin–orbit coupling and no counterpoise correction. The second continuum is C-PCM, with 1.2 times the van der Waals radii (1.32 Å for H, and at least 2.4 Å for metals) and no surface tensions. The values in a vacuum are on the same structures. There most ions with two or more negative charges don't bind their last electrons, which only the basis holds in. CCSD(T) is a composite estimate of its basis limit in a vacuum, with ωB97M-V's solvation energy added: Hartree–Fock in quadruple zeta, MP2's correlation extrapolated from triple and quadruple zeta (both by PySCF), and Psi4's DLPNO-CCSD(T) less its local MP2 in triple zeta, with its normal cut-offs, but for a tight one on pairs and looser ones on triples. The bases are jun-cc-pV(n+d)Z for H, B to F and Al to Cl, cc-pwCVnZ for the d block, and aug-cc-pwCVnZ less its highest diffuse shell for the heavier p block, with core potentials from Cu on. The d block's outer cores and the heavier p block's d shells are correlated, and other cores are frozen. On 14 small reactions of ours, the local approximation was 0.014 eV (0.6% of their mean size) from canonical CCSD(T) on average, and at most 0.04 eV (3%), and bound every complex a little too weakly.", "charges_and_bond_orders": "Charges, Wiberg's bond orders (both in intrinsic atomic orbitals) and frontier levels are ωB97M-V's in SMD. Atoms are numbered by their lines in that point's own structure, and angles are in degrees.", "free_energies": "A free energy adds to each method's energy the zero-point and thermal terms of a rigid rotor and harmonic oscillator, with Grimme's free-rotor entropy for soft modes, at 1 mol/L. Each state is the lowest arrangement that was found for it, with no symmetry number or entropy of conformers, so values are for one bond. Changes of conformer and of hydrogen bonds, the moves of protons away from an intermediate's centre or within the reactants' and products' complexes, and a metal's uptake of water are all taken to be fast.", "barriers_and_rates": "The barrier is the largest rise in free energy along the path, from the separate reactants, their complex, or any intermediate that is reached before that rise's top. B3LYP-D4, with estimated thermal terms, judges which minima off the path are so reached. But where such a minimum seemed deep enough to raise the barrier, and its way in lay within about 30 kJ/mol of that top, ωB97M-V at 25 °C settles it for all methods. Every method's barrier is along the path that is lowest by ωB97M-V, which needn't be its own lowest. Rates are Eyring's, with no tunnelling or recrossing. The continuum is that of pure water at 25 °C at every temperature, which is a rough stand-in for a hot or concentrated bath, and its own entropy is counted in the energy. Bringing molecules together costs a gas's entropy here, so a barrier from the separate reactants probably grows too fast with temperature, by roughly 15 kJ/mol in 100 K, and these rates give no reliable activation energy."}, "known_errors": "These calculations missed their check against measurements, in every method. On 31 measured rates of molecules in water, ωB97M-V's barriers are 13 kJ/mol (17%) off on average, which is over a hundredfold in rate. It orders 49 of 53 clearly different pairs of molecules' rates rightly, but its differences are about as far off as the measured ones are large. Against 19 etch rates of Si, Ge and their compounds, each taken as one site's barrier, it's 27 kJ/mol (30%) off, and orders only 16 of 21 clear pairs rightly, so it doesn't predict selectivities. Its 22 activation energies are 30 kJ/mol (51%) too low on average. No molecule tested an oxidation, fluoride's attack on Si, or any bond of Si or Ge but Si–O, and nothing tested HfO₂, ZrO₂, a low-k film or any III–V compound but AlN. For Si–Si and Si–H bonds, ωB97M-V's barriers are 4 kJ/mol (5%) off on average against five etch rates of silicon, in baths with no oxidant. In our own tests, three new searches in place of the one, with an earlier and less thorough way of following them up, moved 102 barriers by 4 kJ/mol (6%) on average, 13 of them by over 10, and by at most 26. Converging and vibrating the structures again in a triple-zeta basis on every atom moved 21 smaller cases' barriers by 1.2 kJ/mol (1.4%) on average, and by at most 4. The forces leave out the grid's response. Adding it, on a finer grid, moved 34 structures' free energies by 0.3 kJ/mol on average (0.4% of a typical barrier), and by at most 3.", "separate_reactants": {"about": "The zero of every level is the cluster alone at 1 mol/L, and the etchant together with its waters at 1 mol/L, each in the continuum.", "cluster": {"centre": "Si1", "centre's_charge": 0.39, "centre's_neighbours": [{"atoms": "Si1–Si2", "group": "SiH₃, which leaves", "length_ang": 2.348, "bond_order": 1.01, "charge": 0.39}, {"atoms": "Si1–H3", "group": "H", "length_ang": 1.487, "bond_order": 0.96, "charge": -0.13, "angle_from_the_leaving_atom": 110}, {"atoms": "Si1–H4", "group": "H", "length_ang": 1.487, "bond_order": 0.96, "charge": -0.13, "angle_from_the_leaving_atom": 110}, {"atoms": "Si1–H5", "group": "H", "length_ang": 1.487, "bond_order": 0.96, "charge": -0.13, "angle_from_the_leaving_atom": 110}], "highest_filled_eV": -10.248, "lowest_empty_eV": 1.155}, "etchant_with_its_waters": {"molecules": "HF₂⁻ + 6 H₂O", "highest_filled_eV": -11.17}}, "mechanism": "direct: no adduct of the new group was found to lie on the path", "lowest_path_found": [{"point": "the reactants' complex", "molecules": "Si₂H₆ + HF₂⁻ + 6 H₂O", "free_energy_at_25_C_kJ_per_mol": {"ωB97M-V": 32.2, "PBE0-D3(BJ)": 31.9, "r²SCAN-D4": 36.1, "LC-ωPBE-D3(BJ)": 28.8, "ωB97M-V in C-PCM": 35.7}, "energy_without_thermal_terms_by_ωB97M-V_kJ_per_mol": -6.3, "centre": "Si1", "centre's_charge": 0.38, "centre's_neighbours": [{"atoms": "Si1–Si2", "group": "SiH₃, which leaves", "length_ang": 2.347, "bond_order": 1.01, "charge": 0.39}, {"atoms": "Si1–H11", "group": "H", "length_ang": 1.486, "bond_order": 0.96, "charge": -0.13, "angle_from_the_leaving_atom": 111}, {"atoms": "Si1–H12", "group": "H", "length_ang": 1.48, "bond_order": 0.96, "charge": -0.13, "angle_from_the_leaving_atom": 112}, {"atoms": "Si1–H13", "group": "H", "length_ang": 1.488, "bond_order": 0.96, "charge": -0.13, "angle_from_the_leaving_atom": 109}]}, {"point": "saddle 1", "what": "Between the two ends of its descents, Si1–F3 forms, Si1–Si2 breaks, H19 moves from O5 to Si2 and H23 moves from O8 to O5.", "unstable_mode_per_cm": "765i", "that_mode_mostly_changes": ["Si2–H19", "O5–H19"], "free_energy_at_25_C_kJ_per_mol": {"ωB97M-V": 103.9, "PBE0-D3(BJ)": 104.0, "r²SCAN-D4": 100.2, "LC-ωPBE-D3(BJ)": 112.5, "ωB97M-V in C-PCM": 106.6}, "energy_without_thermal_terms_by_ωB97M-V_kJ_per_mol": 71.9, "centre": "Si1", "centre's_charge": 1.02, "centre's_neighbours": [{"atoms": "Si1–Si2", "group": "SiH₃, which leaves", "length_ang": 3.335, "bond_order": 0.12, "charge": -0.08}, {"atoms": "Si1–F3", "group": "F", "length_ang": 1.654, "bond_order": 0.57, "charge": -0.6, "hydrogen_bonds_accepted": 1, "angle_from_the_leaving_atom": 169}, {"atoms": "Si1–H11", "group": "H", "length_ang": 1.476, "bond_order": 0.91, "charge": -0.16, "angle_from_the_leaving_atom": 65}, {"atoms": "Si1–H12", "group": "H", "length_ang": 1.471, "bond_order": 0.92, "charge": -0.17, "angle_from_the_leaving_atom": 84}, {"atoms": "Si1–H13", "group": "H", "length_ang": 1.47, "bond_order": 0.92, "charge": -0.17, "angle_from_the_leaving_atom": 78}], "other_changing_bonds": [{"atoms": "Si2–H19", "length_ang": 1.968, "bond_order": 0.41}, {"atoms": "O5–H19", "length_ang": 1.149, "bond_order": 0.48}, {"atoms": "O5–H23", "length_ang": 1.028, "bond_order": 0.65}, {"atoms": "O8–H23", "length_ang": 1.55, "bond_order": 0.19}]}, {"point": "the products' complex", "molecules": "SiH₃F₂⁻ + SiH₄ + 6 H₂O", "free_energy_at_25_C_kJ_per_mol": {"ωB97M-V": -74.4, "PBE0-D3(BJ)": -46.4, "r²SCAN-D4": -54.4, "LC-ωPBE-D3(BJ)": -60.9, "ωB97M-V in C-PCM": -71.8}, "energy_without_thermal_terms_by_ωB97M-V_kJ_per_mol": -114.3, "centre": "Si1", "centre's_charge": 1.1, "centre's_neighbours": [{"atoms": "Si1–Si2", "group": "SiH₄, which leaves", "length_ang": 4.358, "bond_order": 0, "charge": 0.58}, {"atoms": "Si1–F3", "group": "F", "length_ang": 1.802, "bond_order": 0.4, "charge": -0.66, "hydrogen_bonds_accepted": 1}, {"atoms": "Si1–F4", "group": "F", "length_ang": 1.786, "bond_order": 0.41, "charge": -0.64, "hydrogen_bonds_accepted": 1}, {"atoms": "Si1–H11", "group": "H", "length_ang": 1.485, "bond_order": 0.9, "charge": -0.22}, {"atoms": "Si1–H12", "group": "H", "length_ang": 1.485, "bond_order": 0.9, "charge": -0.21}, {"atoms": "Si1–H13", "group": "H", "length_ang": 1.485, "bond_order": 0.88, "charge": -0.23}]}], "barrier": {"at_25_C_kJ_per_mol": {"ωB97M-V": 103.9, "PBE0-D3(BJ)": 104.0, "r²SCAN-D4": 100.2, "LC-ωPBE-D3(BJ)": 112.5, "ωB97M-V in C-PCM": 106.6}, "range_over_the_methods_kJ_per_mol": 12.3, "that_range_as_percent_of_ωB97M-V's_barrier": 12, "by_ωB97M-V_it_runs": "from the separate reactants to saddle 1", "its_parts_by_ωB97M-V_kJ_per_mol": {"energy_in_a_vacuum": 68.6, "the_continuum": 3.3, "zero_point_energy": -9.1, "thermal_enthalpy": 4.3, "minus_T_times_entropy": 36.9}, "the_same_rise_by_the_structures'_B3LYP-D4_kJ_per_mol": 112.6}, "rates": [{"celsius": 25, "barrier_by_ωB97M-V_kJ_per_mol": 103.9, "log10_of_the_rate_per_second_with_1_mol_per_L_of_etchant": {"ωB97M-V": -5.4, "PBE0-D3(BJ)": -5.4, "r²SCAN-D4": -4.8, "LC-ωPBE-D3(BJ)": -6.9, "ωB97M-V in C-PCM": -5.9}, "log10_of_the_dilute_rate_constant_from_the_separate_reactants_by_ωB97M-V_L_per_mol_s": -5.4}, {"celsius": 80, "barrier_by_ωB97M-V_kJ_per_mol": 111.9, "log10_of_the_rate_per_second_with_1_mol_per_L_of_etchant": {"ωB97M-V": -3.7, "PBE0-D3(BJ)": -3.7, "r²SCAN-D4": -3.1, "LC-ωPBE-D3(BJ)": -5.0, "ωB97M-V in C-PCM": -4.1}}], "another_path": {"mechanism": "associative: the centre takes a new group, and the bond breaks afterwards", "points": ["the reactants' complex", {"point": "saddle 2", "what": "Between the two ends of its descents, Si1–F3 forms, H24 moves from O9 to O8 and H26 moves from F3 to O9.", "unstable_mode_per_cm": "619i", "that_mode_mostly_changes": ["O9–H24", "O8–H24"], "free_energy_at_25_C_kJ_per_mol": {"ωB97M-V": 79.4, "PBE0-D3(BJ)": 69.0, "r²SCAN-D4": 70.5, "LC-ωPBE-D3(BJ)": 75.3, "ωB97M-V in C-PCM": 82.7}, "energy_without_thermal_terms_by_ωB97M-V_kJ_per_mol": 37.8, "centre": "Si1", "centre's_charge": 0.64, "centre's_neighbours": [{"atoms": "Si1–Si2", "group": "SiH₃, which leaves", "length_ang": 2.439, "bond_order": 0.87, "charge": 0.21}, {"atoms": "Si1–F3", "group": "F", "length_ang": 1.915, "bond_order": 0.27, "charge": -0.68, "hydrogen_bonds_accepted": 1, "angle_from_the_leaving_atom": 179}, {"atoms": "Si1–H11", "group": "H", "length_ang": 1.49, "bond_order": 0.91, "charge": -0.17, "angle_from_the_leaving_atom": 95}, {"atoms": "Si1–H12", "group": "H", "length_ang": 1.494, "bond_order": 0.89, "charge": -0.2, "angle_from_the_leaving_atom": 93}, {"atoms": "Si1–H13", "group": "H", "length_ang": 1.493, "bond_order": 0.9, "charge": -0.2, "angle_from_the_leaving_atom": 94}], "other_changing_bonds": [{"atoms": "O8–H24", "length_ang": 1.203, "bond_order": 0.43}, {"atoms": "O9–H24", "length_ang": 1.217, "bond_order": 0.41}]}, {"point": "intermediate 1", "what": "an adduct", "molecules": "Si₂H₆F⁻ + F⁻ + H₃O⁺ + 5 H₂O", "free_energy_at_25_C_kJ_per_mol": {"ωB97M-V": 69.2, "PBE0-D3(BJ)": 68.6, "r²SCAN-D4": 64.4, "LC-ωPBE-D3(BJ)": 68.8, "ωB97M-V in C-PCM": 76.7}, "energy_without_thermal_terms_by_ωB97M-V_kJ_per_mol": 17.3, "centre": "Si1", "centre's_charge": 0.52, "centre's_neighbours": [{"atoms": "Si1–Si2", "group": "SiH₃, which leaves", "length_ang": 2.347, "bond_order": 0.99, "charge": 0.34}, {"atoms": "Si1–F3", "group": "F", "length_ang": 1.993, "bond_order": 0.23, "charge": -0.67, "hydrogen_bonds_accepted": 2, "angle_from_the_leaving_atom": 89}, {"atoms": "Si1–H11", "group": "H", "length_ang": 1.487, "bond_order": 0.93, "charge": -0.16, "angle_from_the_leaving_atom": 119}, {"atoms": "Si1–H12", "group": "H", "length_ang": 1.484, "bond_order": 0.92, "charge": -0.17, "angle_from_the_leaving_atom": 122}, {"atoms": "Si1–H13", "group": "H", "length_ang": 1.567, "bond_order": 0.78, "charge": -0.27, "angle_from_the_leaving_atom": 91}]}, {"point": "saddle 3", "what": "Between the two ends of its descents, Si1–Si2 breaks, H19 moves from O5 to Si2 and H23 moves from O8 to O5.", "unstable_mode_per_cm": "749i", "that_mode_mostly_changes": ["Si2–H19", "O5–H19"], "free_energy_at_25_C_kJ_per_mol": {"ωB97M-V": 106.7, "PBE0-D3(BJ)": 106.1, "r²SCAN-D4": 102.3, "LC-ωPBE-D3(BJ)": 115.1, "ωB97M-V in C-PCM": 105.8}, "energy_without_thermal_terms_by_ωB97M-V_kJ_per_mol": 73.9, "centre": "Si1", "centre's_charge": 1.01, "centre's_neighbours": [{"atoms": "Si1–Si2", "group": "SiH₃, which leaves", "length_ang": 3.298, "bond_order": 0.14, "charge": -0.08}, {"atoms": "Si1–F3", "group": "F", "length_ang": 1.654, "bond_order": 0.56, "charge": -0.6, "hydrogen_bonds_accepted": 1, "angle_from_the_leaving_atom": 169}, {"atoms": "Si1–H11", "group": "H", "length_ang": 1.475, "bond_order": 0.91, "charge": -0.16, "angle_from_the_leaving_atom": 65}, {"atoms": "Si1–H12", "group": "H", "length_ang": 1.473, "bond_order": 0.92, "charge": -0.17, "angle_from_the_leaving_atom": 79}, {"atoms": "Si1–H13", "group": "H", "length_ang": 1.472, "bond_order": 0.92, "charge": -0.17, "angle_from_the_leaving_atom": 84}], "other_changing_bonds": [{"atoms": "Si2–H19", "length_ang": 1.97, "bond_order": 0.41}, {"atoms": "O5–H19", "length_ang": 1.147, "bond_order": 0.49}, {"atoms": "O5–H23", "length_ang": 1.023, "bond_order": 0.66}]}, "the products' complex"], "barrier_at_25_C_kJ_per_mol": {"ωB97M-V": 106.7, "PBE0-D3(BJ)": 106.1, "r²SCAN-D4": 102.3, "LC-ωPBE-D3(BJ)": 115.1, "ωB97M-V in C-PCM": 105.8}}, "net_reaction": {"about": "That bond's reaction with the neutral reagent, between separate molecules in the continuum with no explicit water, each at 1 mol/L but for water, which is pure. Against eight measured equilibria, ωB97M-V's net reactions are 28 kJ/mol (109%) too favourable for the four in which HF replaces a borate's OH, and 6 (47%) off on average for the rest. Against the NBS tables (Wagman et al., J. Phys. Chem. Ref. Data 11, Suppl. 2, 1982), ωB97M-V in SMD hydrates a lone HF 14 kJ/mol (43%) too weakly, and a water 4 kJ/mol (16%) too strongly, which by itself makes the side with HF too high.", "smiles": "F + [SiH3][SiH3] >> F[SiH3] + [SiH4]", "free_energy_at_25_C_kJ_per_mol": {"ωB97M-V": -116.2, "PBE0-D3(BJ)": -93.1, "r²SCAN-D4": -108.8, "LC-ωPBE-D3(BJ)": -101.3, "CCSD(T)": -111.1, "ωB97M-V in C-PCM": -117.5}, "energy_without_thermal_terms_by_ωB97M-V_kJ_per_mol": -111.5}, "other_saddles_or_held_points": {"about": "These are the structures' own B3LYP-D4 energies, with no thermal terms, above the reactants' complex. None is on the paths above.", "list": [{"between": ["the products' complex", "an intermediate with the bond broken and a new group on the centre"], "is_a_saddle": true, "energy_kJ_per_mol": 78.6, "changing_bonds_ang": ["Si–H 2.24", "O–H 1.03", "O–H 1.21", "O–H 1.21"]}, {"between": ["the products' complex", "an intermediate with the bond broken and a new group on the centre"], "is_a_saddle": true, "energy_kJ_per_mol": 82.3, "changing_bonds_ang": ["Si–H 2.25", "O–H 1.03", "O–H 1.18", "O–H 1.25"]}, {"between": ["intermediate 1", "an intermediate with the bond broken and a new group on the centre"], "is_a_saddle": false, "energy_kJ_per_mol": 87.8, "changing_bonds_ang": ["Si–Si 4.22"]}]}, "starts_in_the_search": 8078, "series": ["Si–SiH₃, with H or SiH₃ on the centre, in which what changes is the number of SiH₃ groups on the centre", "Si–SiH₃, with H or OH on the centre, in which what changes is the number of OH groups on the centre", "Si–SiH₃, with H or F on the centre, in which what changes is the number of F groups on the centre", "MH₃–M′H₃, in which what changes is the elements M and M′", "Si–SiH₃, with H or NH₂ on the centre, in which what changes is the number of NH₂ groups on the centre", "SiH₃–SiH₃ with each etchant"], "structures_ang": {"the separate cluster": ["Si 0.959 0.636 -0.232", "Si -0.959 -0.636 0.233", "H 0.786 1.385 -1.506", "H 1.211 1.614 0.860", "H 2.148 -0.247 -0.360", "H -1.225 -1.594 -0.873", "H -0.777 -1.407 1.492", "H -2.143 0.249 0.387"], "the reactants' complex": ["Si 1.960 1.027 -0.041", "Si 3.364 -0.851 0.064", "F -0.672 0.294 -3.154", "F -2.242 1.183 -1.735", "O -0.660 -2.176 0.379", "O 0.277 -0.692 2.479", "O 0.412 -1.989 -2.197", "O -1.891 1.056 2.295", "O -2.915 -0.556 0.238", "O -1.603 2.899 0.221", "H 2.053 1.819 1.213", "H 0.551 0.639 -0.268", "H 2.398 1.895 -1.168", "H 4.768 -0.426 0.313", "H 3.332 -1.588 -1.230", "H 2.957 -1.786 1.143", "H -1.407 0.718 -2.487", "H -1.493 -1.654 0.274", "H -0.215 -2.108 -0.497", "H 0.225 -1.262 3.260", "H 0.019 -1.275 1.718", "H 1.375 -1.919 -2.282", "H 0.061 -1.145 -2.562", "H -1.076 0.513 2.400", "H -1.670 1.749 1.632", "H -2.663 -0.017 1.024", "H -2.721 0.040 -0.520", "H -1.780 2.306 -0.549", "H -0.745 3.308 0.036"], "saddle 1": ["Si 1.791 0.592 -0.324", "Si 0.996 2.959 1.886", "F 2.482 -0.502 -1.356", "F -1.254 -2.172 -1.342", "O -1.465 1.268 1.063", "O 1.119 -3.101 -0.862", "O -1.324 -0.170 -2.931", "O -1.416 -1.306 1.092", "O 0.848 -2.782 1.856", "O -2.155 1.876 -1.387", "H 2.842 1.602 -0.092", "H 0.630 1.111 -1.062", "H 1.455 -0.193 0.872", "H 1.595 4.034 1.008", "H 2.223 2.481 2.628", "H 0.349 3.814 2.956", "H -0.641 -1.755 1.501", "H -1.742 1.509 0.117", "H -0.464 1.787 1.279", "H 1.736 -2.417 -1.171", "H 0.213 -2.752 -1.102", "H -0.411 0.005 -3.203", "H -1.379 0.244 1.100", "H -1.401 -1.626 0.144", "H -1.270 -0.968 -2.322", "H 0.608 -3.642 2.232", "H 1.017 -2.961 0.895", "H -3.117 1.936 -1.494", "H -1.867 1.129 -1.981"], "the products' complex": ["Si 1.225 -1.312 1.341", "Si 1.324 3.013 1.864", "F 2.142 -2.609 0.490", "F 0.310 -0.028 2.179", "O -2.079 0.733 1.146", "O -0.774 -1.385 -2.360", "O 0.451 0.996 -1.954", "O 1.078 -3.396 -1.837", "O -2.738 -1.406 -0.409", "O -1.482 2.574 -0.841", "H -0.034 -2.061 1.102", "H 2.021 -1.562 2.569", "H 1.710 -0.329 0.340", "H -0.069 2.990 2.364", "H 1.760 4.430 1.742", "H 1.409 2.376 0.532", "H -0.134 -2.110 -2.171", "H -1.206 0.508 1.537", "H -1.888 1.427 0.471", "H -1.464 -1.448 -1.656", "H 1.056 0.846 -1.210", "H 2.225 2.325 2.819", "H 0.022 0.110 -2.105", "H 1.778 -3.397 -2.508", "H 1.527 -3.132 -1.000", "H -2.509 -0.647 0.190", "H -2.663 -2.194 0.149", "H -2.206 2.653 -1.481", "H -0.790 2.032 -1.302"], "saddle 2": ["Si 2.272 1.415 0.681", "Si 1.764 3.756 0.220", "F 2.637 -0.429 1.047", "F -1.931 -1.125 -2.150", "O -1.471 0.982 1.484", "O -1.201 1.173 -1.207", "O -3.047 -2.333 -0.188", "O -1.238 -1.654 1.603", "O 0.877 -2.226 0.576", "O 0.398 -2.200 -2.021", "H 3.740 1.629 0.818", "H 1.417 1.380 1.906", "H 1.714 0.938 -0.619", "H 2.414 4.326 -1.011", "H 2.163 4.717 1.305", "H 0.303 4.044 0.014", "H -1.950 -1.966 0.959", "H -1.373 1.104 0.500", "H -0.669 1.373 1.866", "H -0.241 1.202 -1.347", "H -1.487 0.292 -1.586", "H -2.644 -1.891 -0.997", "H -1.319 -0.651 1.614", "H -0.178 -1.923 1.101", "H -3.065 -3.280 -0.390", "H 1.566 -1.517 0.760", "H 0.724 -2.234 -0.418", "H -0.522 -1.811 -2.119", "H 0.348 -3.089 -2.402"], "intermediate 1": ["Si -0.894 -1.335 1.389", "Si 1.062 -2.603 1.668", "F -1.014 -1.979 -0.494", "F 0.255 0.807 -3.264", "O 0.338 2.455 -1.549", "O 1.306 -1.020 -1.544", "O 1.929 1.180 0.048", "O 1.152 1.166 2.741", "O -2.062 -0.160 -2.191", "O -2.140 2.142 -0.736", "H -2.208 -2.000 1.598", "H -0.880 0.010 0.762", "H -0.773 -0.780 2.849", "H 2.225 -1.708 1.935", "H 0.912 -3.461 2.881", "H 1.452 -3.503 0.547", "H 0.315 1.727 -2.377", "H -0.597 2.427 -1.161", "H 0.956 2.035 -0.852", "H 0.483 -1.434 -1.201", "H 0.988 -0.412 -2.249", "H 1.755 0.301 -0.369", "H 1.624 1.119 0.983", "H 0.771 2.033 2.950", "H 0.419 0.535 2.894", "H -1.258 0.132 -2.679", "H -1.731 -0.854 -1.573", "H -2.160 1.912 0.206", "H -2.223 1.270 -1.210"], "saddle 3": ["Si 2.413 0.758 0.558", "Si 0.969 3.691 0.999", "F 3.417 -0.546 0.392", "F -1.899 -1.503 -2.051", "O -1.094 1.402 0.716", "O -1.505 1.007 -1.820", "O -2.912 -2.055 0.257", "O -0.819 -0.995 1.660", "O 1.214 -2.551 0.615", "O 0.466 -2.520 -1.997", "H 3.311 1.926 0.479", "H 1.794 0.571 1.881", "H 1.478 0.647 -0.574", "H 1.726 4.280 -0.169", "H 1.958 3.905 2.121", "H -0.012 4.811 1.280", "H -1.597 -1.429 1.225", "H -2.304 1.459 -2.130", "H -0.203 2.117 0.824", "H -1.261 1.267 -0.280", "H -1.685 0.023 -1.944", "H -2.549 -1.887 -0.661", "H -0.908 0.477 1.111", "H -0.040 -1.503 1.326", "H -2.998 -3.017 0.328", "H 2.125 -2.217 0.635", "H 0.971 -2.566 -0.347", "H -0.464 -2.150 -2.044", "H 0.411 -3.404 -2.390"]}, "run_times": ["search by a learned potential (OrbMol-v2) plus a model of solvation (29 atoms): 753 s on 32 vCPUs (AMD EPYC).", "convergence of saddles, with the descents to their ends, by B3LYP-D4 in C-PCM water, in PySCF, 5 runs (29 atoms): 587 to 1,388 s each on 8 vCPUs (AMD EPYC).", "relaxation of the lowest candidates by B3LYP-D4 in C-PCM water, in PySCF, 4 runs (29 atoms): 350 to 811 s each on 8 vCPUs (AMD EPYC).", "vibrations by B3LYP-D4 in C-PCM water, in PySCF, 7 runs (21 to 29 atoms): 340 to 1,034 s each on 16 vCPUs (AMD EPYC).", "def2-TZVPD single points in PySCF, in four functionals in SMD water, and in ωB97M-V also in C-PCM and a vacuum, 14 runs (2 to 29 atoms): 11 to 1,186 s each on 4 vCPUs (AMD EPYC, Intel Xeon).", "search by a learned potential (OrbMol-v2) plus a model of solvation, 4 runs (2 to 8 atoms): 11 to 21 s each on 4 vCPUs (AMD EPYC).", "relaxation of the lowest candidates by B3LYP-D4 in C-PCM water, in PySCF, 5 runs (2 to 21 atoms): 12 to 281 s each on 4 vCPUs (AMD EPYC).", "vibrations by B3LYP-D4 in C-PCM water, in PySCF, 4 runs (2 to 8 atoms): 7 to 44 s each on 4 vCPUs (AMD EPYC).", "search by a learned potential (OrbMol-v2) plus a model of solvation (21 atoms): 1,103 s on 16 vCPUs (AMD EPYC)."]}